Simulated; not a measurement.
{"formula": "Tl3PbNi2F9", "space_group": "P-3m1", "property": "effective masses", "method": {"name": "r²SCAN+U without spin–orbit coupling or phonons, as the bare bands' conductivity masses, averaged over each edge's carriers at 300 K", "program": "The DFT code and BoltzTraP2 26.3.1"}, "notes": ["A carrier's mass is the harmonic mean over directions.", "The distance to the next band is the least at one k-point, among the states within 0.1 eV of the edge.", "Spin–orbit coupling on its heavy atoms can change the masses markedly.", "The moments are held in their order, which a real crystal may have lost at 300 K. Another order, even of nearly the same energy, can halve or double a heavy mass.", "These masses can depend strongly on the U, and with the same U two codes differed by a quarter in one of our tests. Real carriers in such a crystal may hop as small polarons, which are left out.", "The remaining notes are on the crystal's structure and ground state.", "In our tests on five chlorides and bromides, the gap in r²SCAN with a U was up to 1.5 eV too narrow. We have tested no fluoride, whose gap may be several eV too narrow.", "With spin–orbit coupling a gap in r²SCAN+U is usually too narrow, so it needn't be nearer the real one than the gap without.", "r²SCAN+U can choose the wrong magnetic order, or give one to a crystal that really has none."], "caution": "Some of these results are doubtful; see the notes after them.", "structure": {"cell": {"a": 5.964, "c": 7.774}, "sites": [["Tl", "1a", 0, 0, 0], ["Tl", "2d", "1/3", "2/3", 0.2915], ["Pb", "1b", 0, 0, 0.5], ["Ni", "2d", "1/3", "2/3", 0.851], ["F", "3e", 0.5, 0, 0], ["F", "6i", 0.1767, 0.8233, 0.7045]], "relaxed_in": "r²SCAN+U (U = 2.4 eV on Ni)", "starting_structure": "a calculated one from the Alexandria database"}, "values": {"electron_mass_mₑ": 0.82, "electron_masses_by_direction_mₑ": {"in the ab plane": 0.88, "along c": 0.71}, "electron_density_of_states_mass_mₑ": 1.3, "effective_density_of_conduction_states_at_300_K_per_cm3": 3.6e+19, "conduction_bottom_at": "H", "distance_to_the_next_conduction_band_of_its_spin_eV": 0.32, "hole_mass_mₑ": 4.6, "hole_masses_by_direction_mₑ": {"in the ab plane": 3.4, "along c": 17}, "hole_density_of_states_mass_mₑ": 6.0, "effective_density_of_valence_states_at_300_K_per_cm3": 3.7e+20, "valence_top_at": "K", "distance_to_the_next_valence_band_of_its_spin_eV": 0.06}, "ground_state": {"method": "r²SCAN+U", "program": "dft", "energy_above_hull_meV_per_atom": 27, "magnetic_order": "antiferromagnetic"}, "notes_on_the_results": {"notes": ["The remaining notes are on the crystal's structure and ground state.", "In rougher runs, whose k-points may differ, another magnetic order lies only 2.0 meV per Ni above the one that is given, and has a gap in r²SCAN+U that is about 0.3 eV narrower."], "on_the_method": {"known_error": "We have no test on magnets or on bands as narrow as its holes', whose masses depend strongly on the functional and the U, and whose real carriers often hop as small polarons."}}, "run_times": {"this_property": ["r²SCAN+U single point with band energies, 5 runs (15 atoms, 240 k-points, spin-polarised): from 18 s (bands at 38 k-points) to 2.1 min (bands at 320 k-points) on 16 vCPUs (Intel Xeon), summing to 5.2 min.", "BoltzTraP2, band interpolation and Boltzmann transport (15 atoms, 12 bands, 313 irreducible k-points): 10 s on 4 vCPUs (Intel Xeon).", "Together these used 84 vCPU-minutes."]}}